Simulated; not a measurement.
{"formula": "C9H15F3O3", "space_group": "P6_3", "property": "band gap", "method": {"name": "HSE06, without phonons or spin–orbit coupling, but for the values that name the coupling", "program": "dft", "known_error": "In our tests on crystals of molecules or rare-gas atoms, HSE06's gap was 2 to 4.6 eV narrower than our G₀W₀'s and 3.8 narrower than one measured band gap, though 0.3 above one edge of absorption."}, "values": {"band_gap_eV": 6.46, "gap_type": "indirect", "valence_top_at": "H", "conduction_bottom_at": "Γ", "least_direct_gap_eV": 6.63, "least_direct_gap_at": "Γ", "band_gap_with_spin_orbit_eV": 6.46}, "structure": {"cell": {"a": 11.264, "c": 4.58}, "sites": [["C", "6c", 0.0631, 0.2955, 0], ["C", "6c", 0.1828, 0.5942, 0.1128], ["C", "6c", 0.2565, 0.5178, 0.0209], ["H", "6c", -0.0157, 0.3167, 0.0817], ["H", "6c", 0.0345, 0.1907, 0.0592], ["H", "6c", 0.0678, 0.3058, 0.7618], ["H", "6c", 0.0799, 0.5465, 0.0186], ["H", "6c", 0.2564, 0.5173, 0.7808], ["O", "6c", 0.1894, 0.8069, 0.1287], ["F", "6c", 0.1637, 0.5836, 0.4176]], "relaxed_in": "r²SCAN+rVV10", "starting_structure": "a measured one from the Crystallography Open Database"}, "ground_state": {"method": "r²SCAN+rVV10", "program": "dft", "energy_above_hull_meV_per_atom": 264, "band_gap_eV": 5.27, "magnetic_order": "none"}, "notes_on_the_results": {"notes": ["Spin–orbit coupling doesn't change the gap in r²SCAN on this structure, and so is taken not to change HSE06's.", "The remaining notes are on the crystal's structure and ground state.", "Its volume ends 6% smaller than in the measured structure from which it began. The calculation leaves out thermal and zero-point expansion."]}, "run_times": {"this_property": ["HSE06 single point with band energies (60 atoms, 16 k-points, bands at 2 k-points): 46 s on 16 vCPUs (AMD EPYC).", "r²SCAN single point (60 atoms, 20 k-points): 17 s on 4 vCPUs (AMD EPYC).", "r²SCAN single point (60 atoms, 128 k-points): 15 s on 16 vCPUs (AMD EPYC).", "r²SCAN single point with band energies, 3 runs (60 atoms, 20 k-points): from 8 s (bands at 9 k-points) to 19 s (bands at 37 k-points) on 16 vCPUs (AMD EPYC), summing to 40 s.", "r²SCAN+SOC single point with band energies (60 atoms, 20 k-points, with a search for the band edges over many further k-points): 67 s on 16 vCPUs (AMD EPYC).", "Together these used 46 vCPU-minutes.", "Of these, the runs added for a study of the band edges with spin–orbit coupling (methods run: r²SCAN, r²SCAN+SOC) used 34 vCPU-minutes.", "A calculation may also rest on runs that weren't added for it."]}}